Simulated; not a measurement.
{"formula": "K2EuTa5O15", "space_group": "Pbam", "property": "relaxed structure and formation energy", "method": {"name": "r²SCAN", "program": "dft", "known_error": "On oxides and halides in our tests, it missed measured formation enthalpies by 0.07 eV per atom and volumes by 1% on average. Its competing phases and elements may have used any of our builds. Put on one zero, their energies agreed within 0.13 meV per atom in nine of ten, but about one magnetic run in fifty ended in another state."}, "notes": ["A learned potential took the relaxation's first steps, and DFT finished it. No distortion of lower symmetry was looked for, except any that an order of spins or orbitals brings, so the crystal may be unstable against one.", "The values with spin–orbit coupling rest on a further run, with no atom moved and the spins started along c. All the others leave it out.", "The hull is built from a list of measured and predicted phases of these elements, in the same method. Most of those were relaxed by a learned potential and then loosely by DFT, which in a few left the potential's cell as it was.", "In our tests the cohesive energies of 22 transition metals missed by 0.4 eV per atom on average, and a compound carries its elements' errors in proportion.", "A label such as Ta1 counts that element's sites, in the structure's order.", "The formation energy is relative to bcc K, distorted bcc Eu (antiferromagnetic in r²SCAN), bcc Ta and O₂ molecules.", "r²SCAN puts Eu's filled 4f levels too high, which narrows the gap of a compound of divalent Eu or closes it, and its volume can be 5% too small. It also binds trivalent Eu too weakly, by about 0.6 eV for each Eu atom beyond its usual error, in our test against measurement.", "Beside the open 4f shell of trivalent Ce, Eu or Yb, the gap in r²SCAN usually opens at the 4f levels, and was 4 to 8 times too narrow in our tests on five oxides.", "r²SCAN can choose the wrong magnetic order, or give one to a crystal that really has none."], "caution": "Some of these results are doubtful; see the notes after them.", "structure": {"cell": {"a": 12.507, "b": 12.631, "c": 3.907}, "sites": [["K", "4g", 0.1651, 0.3258, 0], ["Eu", "2a", 0, 0, 0], ["Ta", "2d", 0, 0.5, 0.5], ["Ta", "4h", 0.074, 0.788, 0.5], ["Ta", "4h", 0.2139, 0.0785, 0.5], ["O", "2c", 0, 0.5, 0], ["O", "4g", 0.0809, 0.8112, 0], ["O", "4g", 0.1921, 0.0729, 0], ["O", "4h", 0.0021, 0.6557, 0.5], ["O", "4h", 0.0686, 0.1479, 0.5], ["O", "4h", 0.1168, 0.947, 0.5], ["O", "4h", 0.1594, 0.4948, 0.5], ["O", "4h", 0.2153, 0.7161, 0.5]], "relaxed_in": "r²SCAN", "before_relaxation": {"source": "a measured one from the Crystallography Open Database", "space_group": "P4/mbm", "cell": {"a": 12.501, "c": 3.874}, "sites": [["K", "4g", 0.1698, 0.6698, 0], ["Eu", "2a", 0, 0, 0], ["Ta", "2c", 0, 0.5, 0.5], ["Ta", "8j", 0.0758, 0.214, 0.5], ["O", "2d", 0, 0.5, 0], ["O", "4h", 0.2808, 0.7808, 0.5], ["O", "8i", 0.0735, 0.1979, 0], ["O", "8j", 0.0051, 0.6537, 0.5], ["O", "8j", 0.0633, 0.8605, 0.5]]}}, "values": {"formation_energy_eV_per_atom": -3.087, "energy_above_hull_meV_per_atom": 0, "cohesive_energy_eV_per_atom": 6.84, "band_gap_eV": 0.31, "gap_is_direct": false, "least_direct_gap_eV": 0.44, "density_g_per_cm3": 7.4, "volume_Å3_per_atom": 13.42, "magnetic_order": "ferromagnetic", "kind_of_order_is_decided_in_this_method": false, "net_moment_μB_per_formula_unit": 6.0, "formation_energy_with_spin_orbit_eV_per_atom": -3.087, "band_gap_with_spin_orbit_eV": 0.33, "dimensions_of_bonding": 3, "is_polar": false, "nearest_neighbours_Å": {"Ta–O": 1.9, "Eu–O": 2.53, "K–O": 2.82}, "neighbours": {"K": "11 O at 2.82 to 3.21 Å [2 more O at 3.53 to 3.60 Å]", "Eu": "12 O at 2.53 to 2.84 Å [EuO₁₂ cuboctahedron]", "Ta1, Ta2 and Ta3": "6 O at 1.90 to 2.08 Å [TaO₆ octahedron, angles 80 to 102°]", "O1": "2 Ta at 1.95 Å (180° apart) and 2 K at 3.02 Å", "O2 and O3": "2 Ta at 1.97 to 1.98 Å (162 to 164° apart), 1 Eu at 2.57 to 2.59 Å and 1 K at 3.18 to 3.21 Å", "O4, O7 and O8": "2 Ta at 1.90 to 1.99 Å (144 to 153° apart) and 2 K at 2.82 to 2.89 Å", "O5": "2 Ta at 1.96 and 2.02 Å (179° apart), 2 Eu at 2.84 Å and 2 K at 3.21 Å", "O6": "2 Ta at 2.06 and 2.08 Å (159° apart) and 2 Eu at 2.53 Å"}, "shortest_distances_of_other_pairs_Å": {"Eu–Ta": 3.44, "K–Ta": 3.59, "Ta–Ta": 3.71, "K–K": 3.91, "Eu–Eu": 3.91}, "lowest_mixture_of_other_formulas": [{"formula": "K2Ta4O11", "space_group": "R-3c", "share_of_atoms": 0.739, "formation_energy_eV_per_atom": -3.022, "structure_is_from": "the Materials Project"}, {"formula": "EuTaO4", "space_group": "P2/c", "share_of_atoms": 0.261, "formation_energy_eV_per_atom": -3.255, "structure_is_from": "the Materials Project"}], "energy_above_that_mixture_meV_per_atom": -5}, "measured": ["The calculation began from the structure of COD 1532795 (Journal of Solid State Chemistry 177, 875, 2004).", "Measured on K2EuTa5O15 (P4/mbm): volume 13.16 Å³/atom (diffraction)."], "notes_on_the_results": {"notes": ["The crystal's relaxation began in space group P4/mbm with 46 atoms in the primitive cell, and didn't keep that symmetry.", "Through its 12 O, Eu shares faces with 2 Eu and 8 Ta. Through its 6 O, Ta1 shares corners with 6 Ta (Ta–O–Ta 144 to 180°). Through their 6 O, Ta2 and Ta3 each share faces with 2 Eu, and corners with 6 Ta (Ta–O–Ta 144 to 179°). That count leaves out K.", "Another structure of this formula, one from the Materials Project in space group Cmmm, lies 1 meV per atom above the crystal, which counts as a tie, and has nearly the same volume.", "Its Eu has a moment of about 6 μB, which marks it as trivalent, or nearly so. The real trivalent ion has no moment in its ground state, since its orbital moment, which is left out here, cancels its spin. r²SCAN also puts its one empty majority-spin 4f level at or just above the Fermi level, which closes any real gap or makes it far too narrow.", "The magnetic order is undecided, since no other order was obtained on this structure.", "The band gap is indirect, from the zone-boundary point k = (0, 0, 0.5) to the zone-boundary point k = (0.5, 0.5, 0). Both edges of the gap belong to the majority spin. The least direct gap within one spin lies at a point near k = (0.5, 0.5, 0.27). Here k is in the reciprocal axes of the conventional cell."]}, "run_times": {"relaxation_and_ground_state": ["The learned potential PET-OMat, first guess at the structure, which DFT may not use (46 atoms): 13 s on 4 vCPUs (AMD EPYC).", "r²SCAN single point (46 atoms, 16 k-points, spin-polarised): 3.4 min on 4 vCPUs (AMD EPYC).", "r²SCAN single point, 13 runs (spin-polarised): from 50 s (46 atoms, 32 k-points, light settings) to 4.3 min (92 atoms, 24 k-points, light settings) on 16 vCPUs (AMD EPYC), summing to 26 min.", "r²SCAN relaxation (46 atoms, 90 k-points, spin-polarised, 9 steps): 9.3 min on 16 vCPUs (AMD EPYC).", "r²SCAN single point, 10 runs (spin-polarised): from 20 s (46 atoms, 32 k-points, light settings) to 2.6 min (92 atoms, 72 k-points) on 16 vCPUs (AMD EPYC), summing to 8.3 min.", "r²SCAN relaxation, 5 runs (spin-polarised): from 42 s (46 atoms, 80 k-points, 2 steps) to 3.5 min (92 atoms, 40 k-points, 7 steps) on 16 vCPUs (AMD EPYC), summing to 7.8 min.", "r²SCAN single point with band energies, 3 runs (46 atoms, spin-polarised): from 32 s (24 k-points, bands at 17 k-points) to 2.1 min (144 k-points, bands at 76 k-points) on 16 vCPUs (AMD EPYC), summing to 4.1 min.", "r²SCAN+SOC single point with band energies (46 atoms, 24 k-points, bands at 17 k-points): 2.0 min on 16 vCPUs (AMD EPYC).", "Together these used 16 vCPU-hours."]}}